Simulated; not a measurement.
{"formula": "CaFe3Ge2", "space_group": "P6_3/mmc", "property": "optical response and colour of a metal", "method": {"name": "r²SCAN", "program": "dft", "known_error": "In our tests on 21 metals, its reflectance near 633 nm missed the measured one by 4 percentage points in the median, but by 19 to 28 in copper, TiN and AuAl₂, and in an earlier test by 38 in VN."}, "notes": ["The spectrum is that of independent particles, without local fields or spin–orbit coupling. The free electrons' damping isn't calculated, but taken as 0.1 eV. The transitions between bands are smeared by 0.1 eV, and their lifetimes, which would smooth peaks and dips, are left out.", "A reflectance is a flat surface's at normal incidence, and the colour is that of its mirror reflection in daylight. They and ε are means over polarisations. The film is free-standing and has that mean ε, and the sunlight is AM1.5G. The sphere is far smaller than the wavelength, and a value for a range is a mean over photon energy.", "These are the figures of the magnetic order that is given, and can change much with that order. The plasma energy and colour can be far off if the moments are false.", "The lowest plasmon is taken as the first energy at which ε₁ rises through zero with an ε₂ under 2, or under 5 if that zero is sharp. The strongest peak of energy loss can lie far higher. Over 8 eV ε₁ often grazes zero, so the plasmon can be many eV wide, and another zero could have counted. Its energy hasn't been tested against measurement.", "The remaining notes are on the crystal's structure and ground state.", "r²SCAN puts the magnetic metals Cr, Fe and Co too low in energy beside many of their compounds, so one that has been made can seem unstable, most of all where that element is among its competing phases.", "r²SCAN can give a metal moments that are too large, or that the real one lacks, and can choose the wrong order."], "structure": {"cell": {"a": 4.035, "c": 14.069}, "sites": [["Ca", "2b", 0, 0, 0.25], ["Fe", "2a", 0, 0, 0], ["Fe", "4f", "1/3", "2/3", 0.066], ["Ge", "4f", "1/3", "2/3", 0.6092]], "relaxed_in": "r²SCAN", "starting_structure": "a calculated one from the Alexandria database"}, "values": {"unscreened_plasma_energy_of_free_electrons_eV": 4.4, "least_unscreened_plasma_energy_over_polarisations_eV": 3.14, "polarisation_of_plasmon_and_onset": "across c", "lowest_plasmon_eV": 15.73, "interband_onset_eV": null, "reflectance_percent": {"450 nm": 43, "550 nm": 50, "633 nm": 55, "650 nm": 54}, "permittivity_at_633_nm": {"ε1": -3.2, "ε2": 15}, "interband_ε2": {"0.5 eV": 62, "0.75 eV": 29, "1 eV": 23, "1.25 eV": 18, "1.5 eV": 17, "2 eV": 15, "3 eV": 9.6, "5 eV": 6.0}, "plasmonic_quality_−ε1/ε2_at_633_nm": 0.21, "colour_CIELAB": {"L*": 76, "a*": 3, "b*": 8, "C*": 9}, "sunlight_absorbed_by_an_opaque_piece_percent": 44, "daylight_through_a_10_nm_film_percent": 36, "width_of_hyperbolic_range_eV": 0.0, "absorption_of_a_small_sphere_in_water_um2_per_um3": {"400 to 700 nm": 21, "700 to 1350 nm": 6.8}, "mean_interband_ε2_from_800_to_2500_nm": 27}, "ground_state": {"method": "r²SCAN", "program": "dft", "energy_above_hull_meV_per_atom": 50, "magnetic_order": "ferromagnetic"}, "notes_on_the_results": {"notes": ["The free electrons' plasma energy is 4.40 eV (4.9 across c and 3.1 along c). The plasmon is given for light polarised across c, where the crystal conducts best. That polarisation's ε₁ first rises through zero at 3.78 eV, but with an ε₂ of 7.2 that is too damped to count as a plasmon. The lowest zero that is sharp, or has little loss, is the plasmon at 15.73 eV.", "Up to 8 eV, the mean ε₂ of the transitions between bands has a local peak of 7.5 at 5.4 eV. For light polarised across c, the ε₂ of the transitions between bands is already over 1 at 0.3 eV, the lowest energy that is looked at, so no onset is given. A clear window, in which it stays under 1 just above the plasmon, is looked for only where the plasmon lies under 5 eV.", "At 633 nm, by axis, ε is −6.9 + 16i across c and 4.1 + 14i along c. Depending on the polarisation, it reflects 60% across c and 44% along c, a contrast of 16 points.", "The absorption of a small sphere of it in water has no strong, clear peak between 0.5 and 5 eV, but rises to 58 μm² per μm³ by 5 eV. The sphere's plasmon needs ε₁ near −3.5 and a small ε₂.", "From 1.37 eV to 3.78 eV, ε₁ is negative for one polarisation and positive for another, and that is the widest of several such stretches. But to count as hyperbolic it has to be larger in size than ε₂ in both, and no such range is 0.05 eV wide. Within that stretch it comes nearest at 1.72 eV, where ε is −8.9 + 19i across c and 6.6 + 13i along c."]}, "run_times": {"this_property": ["r²SCAN single point with independent-particle optics (12 atoms, 576 k-points, 197 bands, k·p interpolation between the k-points, spin-polarised): 2.0 min on 16 vCPUs (AMD EPYC)."]}}